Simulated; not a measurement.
{"formula": "Mg2ZnSn", "space_group": "P4/mmm", "property": "relaxed structure and formation energy", "method": {"name": "r²SCAN", "program": "dft", "known_error": "On alloys and other crystals with few anions or none in our tests, it missed measured formation enthalpies by 0.05 eV per atom and volumes by 1.5% on average. Its competing phases and elements may have used any of our builds. Put on one zero, their energies agreed within 0.13 meV per atom in nine of ten, but about one magnetic run in fifty ended in another state."}, "notes": ["A learned potential took the relaxation's first steps, and DFT finished it. No distortion of lower symmetry was looked for, except any that an order of spins or orbitals brings, so the crystal may be unstable against one.", "The values with spin–orbit coupling rest on a further run, with no atom moved. All the others leave it out.", "The hull is built from a list of measured and predicted phases of these elements, in the same method. Most of those were relaxed by a learned potential and then loosely by DFT, which in a few left the potential's cell as it was.", "The states at the Fermi level are averaged over about 0.1 eV.", "The formation energy is relative to hcp Mg, hcp Zn and grey Sn.", "Our list of phases has no other structure of this formula, so none was compared.", "r²SCAN puts grey tin, the reference for Sn, about 0.1 eV per atom too far below white tin, the metal (against the real difference in Mehl et al., arXiv:2010.07168). So a metal's formation energy can be about 0.1 eV too high for each Sn atom, as our fit to measured intermetallics also finds, with a wide scatter. That changes its energy above the hull only where elemental Sn is a competing phase."], "structure": {"cell": {"a": 4.367, "c": 4.239}, "sites": [["Mg", "2e", 0, 0.5, 0.5], ["Zn", "1a", 0, 0, 0], ["Sn", "1c", 0.5, 0.5, 0]], "relaxed_in": "r²SCAN", "before_relaxation": {"source": "a calculated one from the Alexandria database", "space_group": "P4/mmm", "cell": {"a": 4.485, "c": 4.161}, "sites": [["Mg", "2e", 0, 0.5, 0.5], ["Zn", "1a", 0, 0, 0], ["Sn", "1c", 0.5, 0.5, 0]]}}, "values": {"formation_energy_eV_per_atom": -0.076, "energy_above_hull_meV_per_atom": 132, "cohesive_energy_eV_per_atom": 2.11, "band_gap_eV": 0.0, "states_at_fermi_level_per_eV_per_atom": 0.31, "unenhanced_sommerfeld_coefficient_mJ_per_K2_per_mol_of_atoms": 0.73, "density_g_per_cm3": 4.78, "volume_Å3_per_atom": 20.21, "magnetic_order": "none", "formation_energy_with_spin_orbit_eV_per_atom": -0.076, "band_gap_with_spin_orbit_eV": 0.0, "states_at_fermi_level_with_spin_orbit_per_eV_per_atom": 0.31, "dimensions_of_bonding": 3, "is_polar": false, "nearest_neighbours_Å": {"Mg–Sn": 3.04, "Mg–Zn": 3.04}, "neighbours": {"Mg": "4 Zn at 3.04 Å, 4 Sn at 3.04 Å and 4 Mg at 3.09 Å [cuboctahedron]", "Zn": "8 Mg at 3.04 Å and 4 Sn at 3.09 Å [cuboctahedron]", "Sn": "8 Mg at 3.04 Å and 4 Zn at 3.09 Å [cuboctahedron]"}, "lowest_mixture_of_other_formulas": [{"formula": "Mg2Sn", "space_group": "Fm-3m", "share_of_atoms": 0.562, "formation_energy_eV_per_atom": -0.26, "structure_is_from": "the Materials Project"}, {"formula": "MgZn2", "space_group": "P6_3/mmc", "share_of_atoms": 0.375, "formation_energy_eV_per_atom": -0.165, "structure_is_from": "the Materials Project"}, {"formula": "Sn", "share_of_atoms": 0.062}], "energy_above_that_mixture_meV_per_atom": 132}, "notes_on_the_results": {"notes": ["No lower state came from starting with parallel or opposed spins."]}, "run_times": {"relaxation_and_ground_state": ["The learned potential PET-MAD, first guess at the structure, which DFT may not use (4 atoms): 11 s on 4 vCPUs (Intel Xeon).", "r²SCAN single point, 8 runs: from 5 s (4 atoms, 108 k-points, spin-polarised) to 11 s (8 atoms, 192 k-points, spin-polarised, light settings) on 4 vCPUs (Intel Xeon), summing to 62 s.", "r²SCAN relaxation (4 atoms, 432 k-points, 5 steps): 7 s on 4 vCPUs (Intel Xeon).", "r²SCAN relaxation (4 atoms, 2,592 k-points, 5 steps): 11 s on 16 vCPUs (Intel Xeon).", "r²SCAN single point with band energies (4 atoms, 588 k-points, bands at 249 k-points): 7 s on 4 vCPUs (Intel Xeon).", "r²SCAN single point with density of states (4 atoms, 2,000 k-points): 15 s on 4 vCPUs (Intel Xeon).", "r²SCAN+SOC single point with density of states (4 atoms, 2,000 k-points): 13 s on 16 vCPUs (Intel Xeon).", "Together these used 13 vCPU-minutes."]}}